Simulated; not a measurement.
{"material": "amorphous Sb₃₅Se₆₅", "nominal_atomic_percent": {"Sb": 35.0, "Se": 65.0}, "how_its_cells_were_made": "A learned potential (a NEP) made 4 melts of about 100 atoms. Molecular dynamics on the forces of r²SCAN+rVV10, by our DFT code at Γ and a low cutoff, cooled them from 1200 to 300 K at 14 K/ps, under 0.3 GPa. The same functional and build, without spin, then relaxed each glass's atoms and volume at 0 K. The load was chosen to bring six trial glasses near their measured densities when a learned potential cooled them. So fast a quench leaves more disorder than a real glass has, and keeps some of its melt's bonds. The composition may really crystallise or unmix.", "cell": "Number 1 of 4. One cell's values scatter about the glass's.", "atoms_in_the_cell": {"Sb": 34, "Se": 63}, "structure": {"method": "A quench on DFT's forces, last relaxed in r²SCAN+rVV10 by our DFT code.", "cubic_cell_side_angstrom": 14.423, "positions_angstrom": {"Sb": [[5.69, 6.34, 2.9], [0.33, 0.28, 12.13], [12.68, 9.24, 2.23], [3.58, 2.25, 4.56], [7.62, 5.99, 10.03], [3.48, 11.38, 5.59], [10.28, 12.41, 2.4], [10.15, 2.57, 7.84], [11.27, 6.93, 12.82], [9.63, 11.2, 11.14], [1.06, 6.79, 0.92], [9.24, 14.31, 5.49], [12.18, 2.99, 12.88], [1.16, 0.03, 2.01], [11.43, 6.77, 5.09], [11.31, 8.33, 8.84], [13.1, 11.4, 11.91], [8.08, 3.18, 2.81], [3.99, 5.39, 6.67], [2.21, 7.8, 11.12], [7.94, 8.8, 7.19], [6.99, 8.92, 13.0], [0.49, 7.58, 5.64], [3.62, 9.89, 0.07], [13.62, 12.91, 8.29], [9.19, 0.14, 14.32], [6.81, 11.92, 3.67], [6.38, 12.83, 12.12], [2.98, 12.02, 9.89], [13.3, 3.42, 5.23], [6.25, 3.28, 12.51], [13.76, 5.22, 10.06], [10.47, 5.63, 1.48], [5.66, 0.07, 7.11]], "Se": [[11.38, 11.87, 4.68], [8.1, 7.02, 3.53], [0.22, 11.84, 6.06], [2.81, 5.4, 10.2], [14.21, 8.88, 0.15], [8.87, 10.35, 3.1], [14.09, 7.54, 11.34], [10.52, 8.21, 1.04], [12.82, 5.42, 6.84], [12.64, 8.88, 6.03], [9.86, 2.43, 1.05], [3.65, 2.88, 12.36], [1.15, 9.46, 3.87], [3.48, 0.76, 13.39], [12.67, 4.98, 0.09], [2.96, 6.8, 13.47], [12.42, 13.77, 11.11], [1.74, 8.73, 7.71], [8.4, 0.31, 11.87], [7.39, 11.73, 10.0], [6.38, 4.23, 8.58], [7.15, 2.58, 10.11], [3.8, 2.08, 7.11], [6.15, 4.25, 1.42], [4.51, 13.7, 4.88], [3.7, 8.04, 6.6], [11.23, 5.27, 10.66], [13.36, 13.22, 4.67], [0.1, 3.57, 11.94], [2.65, 8.13, 2.63], [6.96, 0.84, 2.95], [12.59, 2.52, 8.91], [4.26, 12.29, 1.02], [5.9, 8.89, 0.94], [9.73, 8.54, 11.03], [9.07, 5.76, 13.65], [0.93, 12.25, 12.94], [9.54, 6.75, 7.59], [4.67, 11.45, 7.94], [13.22, 6.4, 3.18], [7.67, 12.33, 6.15], [8.56, 11.01, 13.55], [6.74, 0.33, 0.65], [4.48, 14.0, 10.64], [1.49, 13.95, 8.98], [12.12, 11.55, 0.88], [6.84, 5.79, 5.22], [13.4, 1.12, 14.28], [6.41, 8.14, 9.2], [13.8, 10.59, 9.46], [1.2, 1.11, 4.38], [10.75, 2.84, 5.28], [10.1, 14.4, 7.92], [3.17, 1.46, 1.28], [5.39, 9.94, 4.45], [7.36, 1.74, 5.91], [2.59, 4.72, 4.57], [1.86, 5.05, 8.08], [2.43, 12.14, 2.51], [9.96, 10.4, 7.99], [5.8, 5.78, 11.96], [4.85, 10.18, 12.11], [13.99, 1.82, 7.16]]}}, "density": {"method": "The volume that r²SCAN+rVV10 gave in our DFT code, after its own quench.", "known_error": "It wasn't checked against measurements of glasses with Sb or Te.", "g_per_cm3": 5.04}, "thermal_conductivity": {"method": "Calculated by the harmonic theory of Allen and Feldman, in r²SCAN+rVV10 without spin, by our plane-wave PAW DFT code. That relaxed the cell's atoms again at its volume, to 0.003 eV/Å, and found its force constants by perturbation theory, at 300 eV and Γ. They were interpolated to 4×4×4 wavevectors, with the long-ranged forces of the Born charges. A mode's diffusivity sums its couplings to the others by the heat flux, and we gave that sum's delta function a Gaussian's standard deviation of 0.34 meV, which is four spacings of the lower half of the modes. The modes have Bose–Einstein statistics, and the structure is frozen at every temperature. Anharmonicity, the long free paths of sound waves, any electrons' heat and a film's interfaces are left out.", "known_error": "It usually reads low, and it failed its check on changes. For about 35 chalcogenide glasses and films at room temperature, it gave a median of about 0.75 of the measured value, and 0.6 to 1.15 for eight in ten. Most bulk selenides read about 0.7, as did Ge₂Sb₂Te₅, the best-measured film, while one laboratory's films and two Te-rich glasses mostly read high. It followed the changes among bulk Ge–Ga–Se glasses, but among like tellurides it did worse than assuming none. Other temperatures are unchecked, and many such glasses soften or crystallise below 600 K. Those checks were on cells that learned potentials had cooled, and none has tested cells that DFT cooled.", "at_300_k_w_per_m_k": 0.161, "along_x_y_and_z_at_300_k_w_per_m_k": [0.15, 0.157, 0.177], "by_temperature_w_per_m_k": {"100 K": 0.144, "150 K": 0.154, "200 K": 0.158, "250 K": 0.16, "300 K": 0.161, "400 K": 0.162, "500 K": 0.163, "600 K": 0.163}}, "dielectric_response": {"method": "Perturbation theory in r²SCAN+rVV10 by our DFT code, on one shifted k-point, with the ions' part from the harmonic modes at Γ. One soft mode can dominate that part in a cell.", "known_error": "These weren't checked against measurements, and defect levels in a quenched cell's gap can inflate them. In 99 chalcogenide cells the electronic constant was a median 6% above that of a method in VASP, and the static one 9%.", "electronic_dielectric_constant": 9.94, "static_dielectric_constant": 20.5, "mean_born_charges_e": {"Sb": 3.03, "Se": -1.64}}, "run_times": ["r²SCAN+rVV10 relaxation, perturbation theory with a field and Allen–Feldman sums in our DFT code (97 atoms): 733 s on 16 vCPUs (AMD EPYC)."]}